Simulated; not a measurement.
{"formula": "C10H14Cu2I2N4Se2", "space_group": "P2_1/c", "property": "one free layer's structure and bands, and the energy to peel it off the crystal", "method": {"name": "r²SCAN+rVV10, with HSE06 for the gap that is marked so", "program": "dft", "known_error": "In our tests its exfoliation energies lay within the wide scatter of measurements for three crystals and 35% under the one measurement for a fourth, the gaps of 11 monolayers were on average a fifth narrower than tunnelling spectra give on a substrate (which itself narrows them), and the ionisation energies of three dichalcogenides were within 0.15 eV of the usual values on a substrate, so that with the narrow gaps their affinities came out 0.4 to 0.6 eV too large, while wide-gap BN's ionisation energy was 1.5 eV too small. Those tests were all without HSE06."}, "notes": ["X lies along the layer's a, and Y along its b.", "The layer's other figures leave out spin–orbit coupling.", "The shortest contact between the crystal's layers is H–H.", "The layer was relaxed with about 14 Å of vacuum between its images, keeping its symmetry, and wasn't tested for distortions or unstable vibrations. Its cell is converged to about 0.3% by its stress, with any steps made between relaxations in fixed cells.", "The space group and the ground state are the bulk crystal's, as are the sizes of the errors in the later notes, though their warnings about the method hold for the layer too.", "The remaining notes are on the crystal's structure and ground state.", "r²SCAN binds monovalent Cu in halides too weakly against divalent Cu and the metal, by 0.3 to 0.5 eV for each Cu atom in our tests against measurement. So it makes the real CuCl, CuBr and CuI unstable, and halides with less Cu too stable.", "r²SCAN+rVV10 puts Cu's and Ag's filled d levels too high, so such a compound's gap is typically 0.6 to 1.1 eV too narrow, and can close."], "caution": "Some of these results are doubtful; see the notes after them.", "structure": {"free_layer": {"layer_group_in_its_standard_setting": "p2_1/b11", "cell": {"a": 7.892, "b": 10.543, "gamma": 90.0}, "columns": ["element", "x", "y", "height_Å"], "atoms": [["Cu", 0.0215, 0.3852, -0.517], ["Cu", 0.5215, 0.1148, -0.517], ["Cu", 0.4785, 0.8852, 0.517], ["Cu", 0.9785, 0.6148, 0.517], ["C", 0.4246, 0.2398, -4.273], ["C", 0.9246, 0.2602, -4.273], ["C", 0.0333, 0.0389, -3.902], ["C", 0.5333, 0.4611, -3.902], ["C", 0.0397, 0.959, -2.842], ["C", 0.5397, 0.541, -2.842], ["C", 0.3944, 0.3689, -2.217], ["C", 0.8944, 0.1311, -2.217], ["C", 0.4373, 0.5325, -0.47], ["C", 0.9373, 0.9675, -0.47], ["C", 0.0627, 0.0325, 0.47], ["C", 0.5627, 0.4675, 0.47], ["C", 0.1056, 0.8689, 2.217], ["C", 0.6056, 0.6311, 2.217], ["C", 0.4603, 0.459, 2.842], ["C", 0.9603, 0.041, 2.842], ["C", 0.4667, 0.5389, 3.902], ["C", 0.9667, 0.9611, 3.902], ["C", 0.0754, 0.7398, 4.273], ["C", 0.5754, 0.7602, 4.273], ["N", 0.4429, 0.3553, -3.505], ["N", 0.9429, 0.1447, -3.505], ["N", 0.4542, 0.4828, -1.814], ["N", 0.9542, 0.0172, -1.814], ["N", 0.0458, 0.9828, 1.814], ["N", 0.5458, 0.5172, 1.814], ["N", 0.0571, 0.8553, 3.505], ["N", 0.5571, 0.6447, 3.505], ["H", 0.3992, 0.2637, -5.314], ["H", 0.8992, 0.2363, -5.314], ["H", 0.0841, 0.03, -4.895], ["H", 0.5841, 0.47, -4.895], ["H", 0.0396, 0.3174, -4.194], ["H", 0.5396, 0.1826, -4.194], ["H", 0.3209, 0.1848, -3.85], ["H", 0.8209, 0.3152, -3.85], ["H", 0.0962, 0.8668, -2.721], ["H", 0.5962, 0.6332, -2.721], ["H", 0.4623, 0.6342, -0.524], ["H", 0.9623, 0.8658, -0.524], ["H", 0.3072, 0.5165, -0.136], ["H", 0.8072, 0.9836, -0.136], ["H", 0.1928, 0.0164, 0.136], ["H", 0.6928, 0.4836, 0.136], ["H", 0.0377, 0.1342, 0.524], ["H", 0.5377, 0.3658, 0.524], ["H", 0.4038, 0.3668, 2.721], ["H", 0.9038, 0.1332, 2.721], ["H", 0.1791, 0.6848, 3.85], ["H", 0.6791, 0.8152, 3.85], ["H", 0.4604, 0.8174, 4.194], ["H", 0.9604, 0.6826, 4.194], ["H", 0.4159, 0.53, 4.895], ["H", 0.9159, 0.97, 4.895], ["H", 0.1008, 0.7637, 5.314], ["H", 0.6008, 0.7363, 5.314], ["Se", 0.2716, 0.2544, -1.191], ["Se", 0.7716, 0.2456, -1.191], ["Se", 0.2284, 0.7544, 1.191], ["Se", 0.7284, 0.7456, 1.191], ["I", 0.0058, 0.5855, -2.077], ["I", 0.5058, 0.9145, -2.077], ["I", 0.4942, 0.0855, 2.077], ["I", 0.9942, 0.4145, 2.077]], "relaxed_in": "r²SCAN+rVV10"}, "bulk_crystal": {"cell": {"a": 9.788, "b": 10.547, "c": 7.909, "beta": 102.94}, "sites": [["Cu", "4e", 0.0642, 0.1213, 0.0348], ["C", "4e", 0.0485, 0.5316, 0.9493], ["C", "4e", 0.2384, 0.1262, 0.4576], ["C", "4e", 0.295, 0.5443, 0.1259], ["C", "4e", 0.4098, 0.0313, 0.6495], ["C", "4e", 0.4634, 0.2432, 0.5334], ["N", "4e", 0.1905, 0.0152, 0.5072], ["N", "4e", 0.3733, 0.1358, 0.5443], ["H", "4e", 0.0135, 0.5117, 0.8108], ["H", "4e", 0.0518, 0.634, 0.9702], ["H", "4e", 0.2768, 0.634, 0.182], ["H", "4e", 0.4188, 0.171, 0.0765], ["H", "4e", 0.4331, 0.7234, 0.8864], ["H", "4e", 0.4719, 0.243, 0.8996], ["H", "4e", 0.5136, 0.0214, 0.7307], ["Se", "4e", 0.1381, 0.2454, 0.3057], ["I", "4e", 0.209, 0.591, 0.5619]], "relaxed_in": "r²SCAN+rVV10", "starting_structure": "a measured one from the Crystallography Open Database"}}, "values": {"exfoliation_energy_meV_per_Å2": 21.1, "exfoliation_energy_meV_per_atom": 26, "layer_band_gap_eV": 2.51, "layer_gap_is_direct": null, "layer_least_direct_gap_eV": 2.52, "layer_least_direct_gap_at": "Γ", "layer_band_gap_hse06_eV": 3.28, "layer_band_gap_with_spin_orbit_eV": 2.45, "layer_ionisation_energy_eV": 3.08, "layer_electron_affinity_eV": 0.57, "layer_magnetic_order": "none", "layer_thickness_between_outermost_nuclei_Å": 10.63, "layer_strain_when_freed_percent": {"least": -0.2, "greatest": 0.0}, "layer_spacing_in_the_crystal_Å": 9.54, "shortest_contact_between_layers_Å": 2.47}, "ground_state": {"method": "r²SCAN+rVV10", "program": "dft", "energy_above_hull_meV_per_atom": 210, "magnetic_order": "none"}, "notes_on_the_results": {"notes": ["The layer changes its shape when it's freed, with atoms moving by up to 1.0 Å.", "The layer's gap comes out indirect, with its valence top at a point 0.2 of the way from Γ to Y and its conduction bottom at Γ, but by under 0.1 eV, too little for the method to settle.", "In HSE06, by the DFT code, at the same positions and without spin–orbit coupling, the layer's gap is 3.28 eV, direct or nearly so. The crystal's gap in HSE06 is 3.55 eV.", "In the DFT code's r²SCAN+rVV10, the layer's gap is 2.45 eV with spin–orbit coupling and 2.51 eV without.", "The lowest empty level lies so near the vacuum's that it may be a diffuse state, which spreads out from the layer's faces. Its depth, and so the gap and the affinity, can depend much on the functional."]}, "run_times": {"this_property": ["r²SCAN+rVV10 single point, 11 runs (68 atoms): from 13 s to 20 s (both of those: 3×3×3 k-mesh) on 16 vCPUs (AMD EPYC), summing to 2.9 min.", "r²SCAN+rVV10 relaxation in a fixed cell, 6 runs (68 atoms): from 31 s (9 k-points, cell with vacuum, 5 steps) to 2.2 min (9 k-points, cell with vacuum, 10 steps) on 16 vCPUs, summing to 5.9 min.", "r²SCAN+rVV10 single point with band energies, 6 runs (68 atoms, 9 k-points, cell with vacuum): from 27 s (bands at 10 k-points) to 57 s (bands at 31 k-points) on 16 vCPUs (AMD EPYC), summing to 4.0 min.", "HSE06 single point with band energies, 2 runs (68 atoms): 41 s (12 k-points, bands at 2 k-points) and 64 s (4 k-points, bands at 1 k-point, cell with vacuum) on 32 vCPUs (AMD EPYC).", "r²SCAN+rVV10+SOC single point with band energies (68 atoms, 6 k-points, bands at 12 k-points, cell with vacuum): 94 s on 16 vCPUs (AMD EPYC).", "Together these used 4.8 vCPU-hours."]}}